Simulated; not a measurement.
{"material": "A free film of polar orthorhombic (Pca2₁) HfO2 with (010) faces, 8 layers of cations thick, with its lattice free, bare", "series": ["A free film of polar orthorhombic (Pca2₁) HfO2 with (010) faces, 8 layers of cations thick, bare. What changes is the strain.", "A free film of polar orthorhombic (Pca2₁) HfO2 with (010) faces, with its lattice free, bare. What changes is the thickness.", "A free film of HfO2 with faces that come from the fluorite cube's {100}, 8 layers of cations thick, with its lattice free, bare. What changes is the phase and its face.", "A free film of a compound in the phase polar orthorhombic (Pca2₁) with (010) faces, 8 layers of cations thick, with its lattice free, bare. What changes is the compound."], "method": "Plane-wave PAW DFT in VASP 6.6.1, with static nuclei and a 600 eV cutoff, on a neutral periodic film of Hf16O32 with 14 Å of vacuum and a dipole correction. It was cut from the crystal's r²SCAN+rVV10 structure (indexed on a cell of 5.225, 5.015 and 5.038 Å at 90.0°, 90.0° and 90.0°), with a face of 5.038 × 5.225 Å at 90.0°. Energies are on a 2×2 k-mesh that is shifted off Γ. Levels are on a 2×2 one with Γ, which can miss a band's edge, and so are HSE06's energies, as differences from r²SCAN+rVV10's. One-shot HSE06 is HSE06's energy and levels on r²SCAN+rVV10's orbitals, without self-consistency. There is no vibrational energy, substrate or electrode. It began as the film that was found at that lattice with the help of the learned potential PET-MAD, whose search is in its own record, and r²SCAN+rVV10 then relaxed its atoms and its face's cell, with steps from PET-MAD. Areas are those before that, and its bonds are compared with the crystal's with that strain undone. Every atom was free, with no symmetry. The other functionals' values are single points on that structure and on its crystal's. By our own marks, a film keeps its phase if at most a twentieth of its middle layers' bonds break, as few are new, and as vectors they lie within 0.35 Å of the crystal's on average. A bond that moves by over 1.2 Å counts as broken.", "known_errors": ["r²SCAN+rVV10's bare surface energies, as means over Wulff shapes, against 17 measured on oxides, nearly all by calorimetry on powders: 28% off on average (our mark is 25%), and 7 are too large in size; the changes between them are 79% off (mark 50%), and 37 of 49 go the right way. This missed our marks. The measurements disagree too: monoclinic ZrO2 has 3.45 J/m² by its heat of solution (Radha et al., 2009), and 1.93 by that of adsorbing water (Drazin and Castro, 2015).", "r²SCAN+rVV10's shifts of the outer atoms, against 18 from diffraction on TiO2, Al2O3, MgO and ZnO: 64% off on average (our mark is 40%), and 12 are too large in size; 16 of 18 have the right sign. This missed our marks.", "The crystals' ionisation energies in HSE06, one-shot or self-consistent, against 9 from photoemission on oxides and GaN: 7% off on average (our mark is 10%), and 3 are too large in size; the changes between them are 71% off (mark 50%), and 24 of 27 go the right way. This missed our marks.", "A search with twice the effort, from another seed, found a lower form, by over 0.02 J/m², in 0 of 40 bare films that keep their phase. The largest gain was 0.00 J/m², or 0% of their mean surface energy.", "The records give the forms so found, but a film with no such start may have missed as much.", "In PBEsol, Quantum ESPRESSO's energies for each area differ from VASP's by 1.1% on average, in 82 of our bare films.", "On average over the 348 of our bare HfO2 films that had both, one-shot HSE06 differs from self-consistent HSE06 by 0.3% in the energy for each area, +0.05 eV (+0.6%) in the ionisation energy and +0.13 eV (+2.5%) in the gap.", "Another code, our DFT code, with its own PAW files, puts the polar, antipolar and tetragonal crystals' r²SCAN+rVV10 energies over the monoclinic's within 2.1 meV per cation of VASP's, and within 3.5%."], "doubts": ["Some of these results are doubtful; see the notes after them."], "thickness_at_the_crystal's_density_nm": 2.01, "r²SCAN+rVV10_phase": "Of the 68 bonds that its middle has as cut, it has broken 0, and it has made 0 new. As vectors they lie 0.03 Å from the crystal's. The coordination there is 6.8. So it keeps its phase.", "energies": {"about": "The film's energy over that of its crystal, for the area of its two faces, so it's their mean.", "surface_energy_J_per_m2": {"r²SCAN+rVV10": 2.319, "r²SCAN": 2.064, "PBEsol": 1.904, "LDA": 2.131, "one-shot HSE06": 1.917, "HSE06": 1.911, "spread_as_percent_of_the_main_value": 18}, "the_compound's_usual_phase": "monoclinic (P2₁/c)", "the_film's_energy_over_that_phase's_crystal_meV_per_cation": {"r²SCAN+rVV10": 521.0, "r²SCAN": 485.5, "PBEsol": 451.1, "LDA": 486.2, "one-shot HSE06": 465.6, "HSE06": 465.0}, "its_own_crystal's_part_of_that_meV_per_cation": {"r²SCAN+rVV10": 44.8, "r²SCAN": 61.7, "PBEsol": 60.0, "LDA": 48.6, "one-shot HSE06": 71.9, "HSE06": 72.4}}, "r²SCAN+rVV10_stress": {"principal_strains_percent": [0.76, -0.51], "energy_gained_by_freeing_the_lattice_meV_per_cation": 2.4}, "r²SCAN+rVV10_polarisation": {"cations'_mean_shift_against_the_anions_along_x_y_and_the_normal_A": {"in_the_crystal": [-0.287, 0.0, 0.0], "in_the_film's_middle": [-0.288, 0.0, 0.0]}, "about_that_shift": "The film's is the crystal's, plus the mean change in each middle cation's offset from the centre of the 8 anions that are its nearest in the unstrained crystal.", "that_shift_in_the_middle_along_the_crystal's_as_percent_of_it": 100}, "levels_eV": {"the_top's_vacuum_over_the_bottom's": {"r²SCAN+rVV10": 0.0, "r²SCAN": 0.0, "PBEsol": 0.0, "LDA": 0.0, "HSE06": 0.0}, "about_the_edges": "Against the vacuum beside each face. The film's own edges are its last filled and first empty levels, wherever in the film they lie. The crystal's edges are those of the bulk, placed by the mean potential at the middle layers' cations, so they leave out surface states and confinement.", "the_film's_own_edges": {"r²SCAN+rVV10": {"top": {"ionisation_energy": 7.48, "electron_affinity": 3.17}, "bottom": {"ionisation_energy": 7.48, "electron_affinity": 3.17}, "gap": 4.3}, "one-shot HSE06": {"top": {"ionisation_energy": 8.22, "electron_affinity": 2.74}, "bottom": {"ionisation_energy": 8.22, "electron_affinity": 2.74}, "gap": 5.49}, "HSE06": {"top": {"ionisation_energy": 8.19, "electron_affinity": 2.82}, "bottom": {"ionisation_energy": 8.19, "electron_affinity": 2.82}, "gap": 5.38}}, "the_crystal's_edges": {"r²SCAN+rVV10": {"top": {"ionisation_energy": 7.87, "electron_affinity": 2.87}, "bottom": {"ionisation_energy": 7.87, "electron_affinity": 2.87}, "gap": 5.01}, "one-shot HSE06": {"top": {"ionisation_energy": 8.63, "electron_affinity": 2.36}, "bottom": {"ionisation_energy": 8.63, "electron_affinity": 2.36}, "gap": 6.27}, "HSE06": {"top": {"ionisation_energy": 8.63, "electron_affinity": 2.45}, "bottom": {"ionisation_energy": 8.63, "electron_affinity": 2.45}, "gap": 6.18}}}, "r²SCAN+rVV10_structure": {"about": "Coordinations are Hoppe's effective ones, with their weighted bond lengths. An anion's charge is Bader's, with its hydrogens'. A face's anions are those down to 1.2 Å under its outer layer of cations.", "space_group_within_0.05_A": "Pca2_1", "its_cut_leaves_two_like_faces": true, "the_crystal": {"coordination": 6.8, "bond_A": 2.131, "bader_charge_e": 2.66, "anions": ["4 O on 3 cations at 2.10 Å, -1.32 e", "4 O on 4 cations at 2.17 Å, -1.34 e"]}, "layers_of_cations_from_the_top": {"coordination": [5.4, 6.8, 6.9, 6.8, 6.8, 6.9, 6.8, 5.4], "bond_A": [2.075, 2.128, 2.136, 2.132, 2.132, 2.136, 2.128, 2.075], "bader_charge_e": [2.57, 2.65, 2.66, 2.66, 2.66, 2.66, 2.65, 2.57]}, "spacings_between_them_A": [2.249, 2.691, 2.32, 2.688, 2.32, 2.691, 2.249], "their_changes_from_the_crystal's_percent": [-3.4, 0.2, -0.4, 0.1, -0.4, 0.2, -3.4], "each_face's_anions_and_any_foreign_ones_inside": {"top": ["2 O on 2 cations at 1.98 Å, -1.23 e", "2 O on 4 cations at 2.21 Å, -1.37 e"], "bottom": ["2 O on 2 cations at 1.98 Å, -1.23 e", "2 O on 4 cations at 2.21 Å, -1.37 e"]}, "cell_A": [[5.076, 0.0, 0.0], [0.0, 5.198, 0.0], [0.0, 0.0, 33.2]], "fractional_positions": {"O": "0.8924 0.6546 0.7889; 0.3923 0.8467 0.7889; 0.9776 0.2302 0.7346; 0.4776 0.2712 0.7346; 0.4905 0.7482 0.7163; 0.9905 0.7532 0.7163; 0.1051 0.3725 0.6625; 0.6051 0.1289 0.6625; 0.1122 0.8749 0.6390; 0.6122 0.6264 0.6390; 0.4913 0.2626 0.5818; 0.9913 0.2387 0.5818; 0.9913 0.7381 0.5690; 0.4913 0.7632 0.5690; 0.1053 0.3700 0.5111; 0.6053 0.1313 0.5111; 0.6053 0.6313 0.4889; 0.1053 0.8700 0.4889; 0.4912 0.2632 0.4310; 0.9912 0.2381 0.4310; 0.9913 0.7387 0.4182; 0.4913 0.7626 0.4182; 0.6122 0.1264 0.3610; 0.1122 0.3748 0.3610; 0.1050 0.8724 0.3375; 0.6051 0.6288 0.3375; 0.4903 0.2481 0.2837; 0.9903 0.2532 0.2837; 0.4775 0.7711 0.2654; 0.9775 0.7302 0.2654; 0.3921 0.3467 0.2111; 0.8922 0.1546 0.2111", "Hf": "0.7180 0.9353 0.7592; 0.2180 0.5660 0.7591; 0.2358 0.0445 0.6914; 0.7358 0.4570 0.6914; 0.2427 0.5363 0.6104; 0.7427 0.9651 0.6104; 0.7413 0.4666 0.5405; 0.2413 0.0347 0.5405; 0.7413 0.9666 0.4595; 0.2413 0.5347 0.4595; 0.7426 0.4651 0.3896; 0.2426 0.0363 0.3896; 0.7357 0.9569 0.3086; 0.2357 0.5444 0.3086; 0.2178 0.0660 0.2409; 0.7179 0.4353 0.2409"}}, "notes_on_the_results": {"doubts": ["It isn't the lowest form, as even at the crystal's own lattice a film that we count as having left this phase lies 0.13 J/m² lower in r²SCAN+rVV10."]}, "run_times": ["a crystal's r²SCAN+rVV10 relaxation in VASP, with steps from PET-MAD (12 atoms): 430 s on 8 vCPUs (AMD EPYC).", "a search of the faces with the learned potential PET-MAD, 3 runs (48 atoms): 179 to 251 s each on 16 vCPUs (AMD EPYC, Intel Xeon).", "a film's r²SCAN+rVV10 relaxation in VASP, with steps from PET-MAD, 8 runs (48 atoms): 338 to 1,084 s each on 16 vCPUs (AMD EPYC, Intel Xeon).", "relaxations with the learned potential PET-MAD, 5 runs (48 atoms): 23 to 94 s each on 8 vCPUs (AMD EPYC).", "a film's single points in VASP, in r²SCAN+rVV10, r²SCAN, PBEsol and the LDA, with Bader's charges by critic2 (48 atoms): 1,139 s on 16 vCPUs (Intel Xeon).", "a film's one-shot HSE06 single point in VASP, after one in r²SCAN+rVV10 (48 atoms): 493 s on 16 vCPUs (Intel Xeon).", "a film's HSE06 single point in VASP, after one in r²SCAN+rVV10 (48 atoms): 3,597 s on 32 vCPUs (AMD EPYC).", "a crystal's single points in VASP, in r²SCAN+rVV10, r²SCAN, PBEsol and the LDA, with Bader's charges by critic2, 2 runs (12 atoms): 212 to 257 s each on 8 vCPUs (AMD EPYC).", "a crystal's one-shot HSE06 single point in VASP, after one in r²SCAN+rVV10, 3 runs (12 atoms): 124 to 157 s each on 8 vCPUs (AMD EPYC).", "a crystal's HSE06 single point in VASP, after one in r²SCAN+rVV10 (12 atoms): 361 s on 16 vCPUs (AMD EPYC).", "a crystal's HSE06 single point in VASP, after one in r²SCAN+rVV10, 2 runs (12 atoms): 583 to 599 s each on 32 vCPUs (AMD EPYC).", "a crystal's r²SCAN+rVV10 relaxation in VASP, with steps from PET-MAD (12 atoms): 473 s on 16 vCPUs (AMD EPYC).", "a crystal's single points in VASP, in r²SCAN+rVV10, r²SCAN, PBEsol and the LDA, with Bader's charges by critic2 (12 atoms): 176 s on 16 vCPUs (AMD EPYC)."]}